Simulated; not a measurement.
{"material": "amorphous Al₂O₃ on InAs", "family": "amorphous insulators on silicon, germanium and other cubic channels", "design": {"channel": "InAs", "host": "Al", "guest": null, "share": 0.1, "nitrogen": 0}, "what": "one periodic stack of amorphous Al₂O₃ and InAs(001), with two interfaces", "formula": "Al74In48As40O123", "method": "A stack is periodic, with two abrupt interfaces on InAs(001), and has no native oxide, interlayer, hydrogen or fixed charge. Both of the channel's faces end in In. The insulator has just enough extra anions to take the electrons of the faces' cut bonds. The insulator was melted and quenched between the faces by the learned potential PET-MAD, with every mass set to 25 u, under restraints that keep the channel whole, its back bonds free of anions, the anions apart and the film unpolarised. Then r²SCAN relaxed it for up to about eight steps at one k-point, with the channel's inner planes held, and lined up the two sides by the potentials at their atoms. The insulator's edges are medians over 6 cells of the glass alone, which PET-MAD quenched and r²SCAN relaxed. They are from PBE0 with 1/ε∞ of exact exchange, in one snapshot of PET-MAD's zero-point and 300 K vibrations. The channel's edges are HSE06's at r²SCAN's lattice, with the valence edge raised as spin–orbit coupling raises r²SCAN's. The code is our DFT code, but for the channel's lattice and spin–orbit shift and the glass's ε∞, which are VASP's.", "check_against_measurements": {"summary": "This method failed its check, against internal photoemission from one group on 12 channels and photoemission from seven groups on silicon. Between channels, a change in the insulator's conduction edge over the channel's valence edge was 0.68 eV off (root mean square), where 0.5 was allowed and predicting no change gives 0.70. A change of insulator was 0.69 eV off for electrons, against 0.64, and 0.87 for holes, against 0.92. Without silica, both were about twice as far off as predicting no change. Against internal photoemission, the conduction edges of insulators other than silica lay 0.5 eV too low on silicon, on average, and 0.5 eV too high on germanium. Barriers for holes were 0.7 eV too high on average, and Al₂O₃'s and HfO₂'s on silicon 0.9 to 2.3 eV too high. Nine of the alloy channels weren't compared, SiGe among them. The channel's gap, which the barrier for electrons subtracts, is unchecked, as are the density, the permittivity and the bonds.", "properties": {}}, "caveats": ["The potential feels no long-range field, and it sets where the ions near the interface end up, and so the interface's dipole. Melting eight pairs again in r²SCAN moved their mean barriers by up to 0.7 eV, and the standard errors leave that out.", "A stack has a gap if r²SCAN gives it over 0.3 eV at its one k-point. The others are averaged in, and the mean is unsound if they are the majority.", "By our own rule, a cell is partly crystallised if its cations' strongest Bragg peak is over half a perfect crystal's. Glassy ones have 0.15 to 0.4 of it, and some lie between.", "The hybrid's gaps of these glasses can miss those of real films by about 2 eV either way. Silica's is 9.9 eV against a measured 8.9 (Afanas'ev and Stesmans, 2000)."], "against_photoemission": "In this design's mean, the insulator's conduction edge over the channel's valence edge is 0.14 eV above one group's measured value, and the barrier for holes is 1.06 eV above what follows from that group's gap of the insulator.", "this_stack": {"electron_barrier_ev": 3.445, "hole_barrier_ev": 3.568, "r2scan_gap_at_one_k_point_ev": 1.235}, "mean_of_all_stacks": {"electron_barrier_ev": 3.353, "hole_barrier_ev": 3.661, "percent_with_a_gap": 100.0}, "partly_crystallised": false, "strongest_bragg_peak_of_the_cations": 0.124, "mean_atom_of_the_channel_faces": {"bonds_to_insulator_anions": 2.375, "bonds_to_insulator_cations": 0.625, "bonds_along_the_face": 0.0, "share_with_under_four_bonds": 0.0}, "largest_force_left_ev_angstrom": 0.118, "quench_ps": 14.1, "structure_from_learned_potential": {"lattice_angstrom": [[12.219, 0.0, 0.0], [0.0, 12.219, 0.0], [0.0, 0.0, 32.74]], "sites_fractional": [["In", 0.9923, 0.0232, 0.4663], ["In", 0.3226, 0.2797, 0.4751], ["In", 0.9856, 0.484, 0.4593], ["In", 0.2616, 0.7359, 0.4708], ["In", 0.509, 0.0205, 0.4596], ["In", 0.7406, 0.2533, 0.4574], ["In", 0.4879, 0.5186, 0.47], ["In", 0.7308, 0.7074, 0.4668], ["As", 0.1401, 0.3658, 0.4252], ["As", 0.3784, 0.1404, 0.4158], ["As", 0.1309, 0.8833, 0.4265], ["As", 0.368, 0.6252, 0.416], ["As", 0.6137, 0.3907, 0.4205], ["As", 0.8698, 0.1261, 0.414], ["As", 0.6273, 0.8672, 0.4233], ["As", 0.8755, 0.6259, 0.416], ["In", 0.0089, 0.2557, 0.3744], ["In", 0.2487, 0.0031, 0.3743], ["In", 0.0081, 0.7615, 0.3744], ["In", 0.2428, 0.4926, 0.3733], ["In", 0.5058, 0.2583, 0.3707], ["In", 0.7459, 0.9916, 0.3728], ["In", 0.5002, 0.7516, 0.3733], ["In", 0.7477, 0.4993, 0.3714], ["As", 0.125, 0.125, 0.3266], ["As", 0.375, 0.375, 0.3266], ["As", 0.125, 0.625, 0.3266], ["As", 0.375, 0.875, 0.3266], ["As", 0.625, 0.125, 0.3266], ["As", 0.875, 0.375, 0.3266], ["As", 0.625, 0.625, 0.3266], ["As", 0.875, 0.875, 0.3266], ["In", 0.0, 0.0, 0.2799], ["In", 0.25, 0.25, 0.2799], ["In", 0.0, 0.5, 0.2799], ["In", 0.25, 0.75, 0.2799], ["In", 0.5, 0.0, 0.2799], ["In", 0.75, 0.25, 0.2799], ["In", 0.5, 0.5, 0.2799], ["In", 0.75, 0.75, 0.2799], ["As", 0.125, 0.375, 0.2333], ["As", 0.375, 0.125, 0.2333], ["As", 0.125, 0.875, 0.2333], ["As", 0.375, 0.625, 0.2333], ["As", 0.625, 0.375, 0.2333], ["As", 0.875, 0.125, 0.2333], ["As", 0.625, 0.875, 0.2333], ["As", 0.875, 0.625, 0.2333], ["In", 0.0, 0.25, 0.1866], ["In", 0.25, 0.0, 0.1866], ["In", 0.0, 0.75, 0.1866], ["In", 0.25, 0.5, 0.1866], ["In", 0.5, 0.25, 0.1866], ["In", 0.75, 0.0, 0.1866], ["In", 0.5, 0.75, 0.1866], ["In", 0.75, 0.5, 0.1866], ["As", 0.125, 0.125, 0.14], ["As", 0.375, 0.375, 0.14], ["As", 0.125, 0.625, 0.14], ["As", 0.375, 0.875, 0.14], ["As", 0.625, 0.125, 0.14], ["As", 0.875, 0.375, 0.14], ["As", 0.625, 0.625, 0.14], ["As", 0.875, 0.875, 0.14], ["In", 0.9981, 0.0034, 0.0938], ["In", 0.2434, 0.2539, 0.095], ["In", 1.0, 0.5043, 0.0935], ["In", 0.2465, 0.7528, 0.0933], ["In", 0.5024, 0.9959, 0.0926], ["In", 0.7548, 0.2456, 0.0961], ["In", 0.4919, 0.5128, 0.0948], ["In", 0.7405, 0.7571, 0.0935], ["As", 0.1309, 0.3812, 0.046], ["As", 0.3607, 0.117, 0.0496], ["As", 0.117, 0.8749, 0.0487], ["As", 0.38, 0.6419, 0.043], ["As", 0.6237, 0.3767, 0.0575], ["As", 0.8777, 0.1335, 0.0455], ["As", 0.615, 0.874, 0.0392], ["As", 0.8711, 0.6335, 0.0527], ["In", 0.9938, 0.2688, 0.9976], ["In", 0.245, 0.9911, 0.0002], ["In", 0.9832, 0.7574, 0.9994], ["In", 0.2888, 0.4799, 0.0042], ["In", 0.4807, 0.2641, 0.0181], ["In", 0.7667, 0.9921, 0.0014], ["In", 0.4675, 0.7776, 0.9841], ["In", 0.7504, 0.4905, 0.011], ["O", 0.088, 0.1024, 0.576], ["O", 0.7608, 0.4968, 0.6775], ["O", 0.1998, 0.2999, 0.5989], ["O", 0.0324, 0.6825, 0.7423], ["Al", 0.8469, 0.4188, 0.7048], ["O", 0.3982, 0.8276, 0.7105], ["Al", 0.6412, 0.5617, 0.8379], ["Al", 0.6206, 0.7725, 0.6093], ["Al", 0.3152, 0.4987, 0.6894], ["O", 0.8362, 0.0772, 0.6978], ["O", 0.5504, 0.2395, 0.9618], ["O", 0.3237, 0.6218, 0.8607], ["O", 0.0613, 0.1379, 0.8803], ["Al", 0.5033, 0.0988, 0.8451], ["O", 0.7796, 0.6308, 0.5228], ["Al", 0.7626, 0.3583, 0.8808], ["Al", 0.5432, 0.7284, 0.898], ["Al", 0.645, 0.9602, 0.9093], ["Al", 0.0403, 0.0112, 0.8549], ["O", 0.0204, 0.6226, 0.9643], ["O", 0.3827, 0.6209, 0.6987], ["O", 0.6251, 0.4819, 0.9568], ["O", 0.7853, 0.0476, 0.5481], ["O", 0.854, 0.3961, 0.5532], ["Al", 0.1034, 0.7841, 0.7707], ["O", 0.3593, 0.0886, 0.8369], ["Al", 0.8672, 0.8406, 0.864], ["Al", 0.5082, 0.3588, 0.5545], ["O", 0.0035, 0.3018, 0.8201], ["O", 0.6487, 0.6274, 0.8865], ["O", 0.9883, 0.54, 0.59], ["O", 0.6363, 0.1442, 0.7109], ["Al", 0.6974, 0.5572, 0.6373], ["O", 0.6586, 0.9113, 0.6011], ["Al", 0.631, 0.1765, 0.9253], ["O", 0.2399, 0.0321, 0.7421], ["O", 0.4141, 0.1884, 0.6777], ["O", 0.704, 0.0564, 0.9453], ["Al", 0.9931, 0.3955, 0.7765], ["Al", 0.7137, 0.3747, 0.5589], ["O", 0.0016, 0.8815, 0.7529], ["Al", 0.2033, 0.7127, 0.8649], ["O", 0.6106, 0.3265, 0.5888], ["Al", 0.8125, 0.4999, 0.799], ["Al", 0.3511, 0.711, 0.7419], ["O", 0.3723, 0.9038, 0.7978], ["O", 0.392, 0.4314, 0.5738], ["O", 0.0489, 0.3494, 0.6407], ["Al", 0.156, 0.3756, 0.9207], ["Al", 0.9148, 0.2923, 0.5217], ["O", 0.3112, 0.5979, 0.7802], ["Al", 0.4539, 0.3862, 0.8463], ["O", 0.8602, 0.8804, 0.813], ["Al", 0.7176, 0.5562, 0.9267], ["O", 0.4076, 0.2211, 0.5966], ["O", 0.8446, 0.4109, 0.7602], ["O", 0.0401, 0.7531, 0.5801], ["O", 0.8058, 0.6048, 0.9639], ["O", 0.8939, 0.7033, 0.8663], ["O", 0.7169, 0.6093, 0.7942], ["Al", 0.7441, 0.1814, 0.6738], ["Al", 0.9433, 0.0492, 0.5538], ["O", 0.7678, 0.0155, 0.7716], ["Al", 0.6722, 0.1261, 0.5303], ["O", 0.1384, 0.7175, 0.5149], ["Al", 0.1448, 0.2231, 0.5546], ["Al", 0.5076, 0.8456, 0.8048], ["O", 0.9923, 0.9342, 0.5237], ["O", 0.0429, 0.4566, 0.9268], ["O", 0.4964, 0.7523, 0.8488], ["O", 0.2446, 0.4993, 0.9374], ["O", 0.5579, 0.5661, 0.6443], ["O", 0.0024, 0.0951, 0.7534], ["O", 0.1451, 0.9947, 0.8179], ["Al", 0.0585, 0.5994, 0.6997], ["O", 0.8911, 0.3466, 0.4729], ["O", 0.3358, 0.3704, 0.8148], ["Al", 0.1417, 0.0904, 0.7714], ["O", 0.0253, 0.136, 0.6675], ["Al", 0.2757, 0.461, 0.7781], ["Al", 0.9511, 0.7901, 0.7128], ["O", 0.092, 0.86, 0.9555], ["O", 0.0012, 0.0841, 0.9587], ["O", 0.408, 0.2183, 0.7523], ["O", 0.2093, 0.9119, 0.5527], ["O", 0.9335, 0.8782, 0.6684], ["Al", 0.9468, 0.1991, 0.8505], ["Al", 0.3606, 0.5613, 0.909], ["O", 0.731, 0.712, 0.6378], ["Al", 0.7101, 0.7776, 0.6853], ["Al", 0.7587, 0.0183, 0.5999], ["O", 0.1329, 0.2617, 0.9532], ["Al", 0.026, 0.8043, 0.6303], ["O", 0.399, 0.0402, 0.5072], ["O", 0.7257, 0.4425, 0.8376], ["O", 0.5782, 0.6941, 0.5685], ["O", 0.1948, 0.2777, 0.6907], ["O", 0.8778, 0.8841, 0.9733], ["Al", 0.3788, 0.1124, 0.6324], ["Al", 0.8736, 0.5395, 0.5536], ["O", 0.3465, 0.0337, 0.5811], ["Al", 0.7163, 0.9333, 0.8142], ["O", 0.1722, 0.5146, 0.6903], ["O", 0.4429, 0.4347, 0.8983], ["O", 0.0453, 0.3253, 0.548], ["O", 0.7168, 0.1286, 0.6276], ["O", 0.9827, 0.5617, 0.5157], ["Al", 0.074, 0.417, 0.5912], ["Al", 0.3345, 0.2869, 0.7048], ["O", 0.5719, 0.9864, 0.821], ["O", 0.4682, 0.0012, 0.7278], ["O", 0.1015, 0.9294, 0.628], ["O", 0.9705, 0.9238, 0.8896], ["O", 0.3314, 0.8678, 0.9677], ["Al", 0.223, 0.8581, 0.9299], ["O", 0.4526, 0.6585, 0.9316], ["O", 0.9584, 0.1511, 0.5147], ["O", 0.5649, 0.079, 0.8929], ["Al", 0.1503, 0.3189, 0.825], ["O", 0.8207, 0.4667, 0.9085], ["O", 0.1045, 0.6012, 0.8741], ["O", 0.5073, 0.5188, 0.8269], ["O", 0.8902, 0.403, 0.9868], ["Al", 0.9163, 0.988, 0.779], ["O", 0.2347, 0.7986, 0.7512], ["O", 0.9355, 0.0707, 0.8257], ["O", 0.2327, 0.1051, 0.6373], ["O", 0.657, 0.9117, 0.696], ["Al", 0.4907, 0.1381, 0.7189], ["O", 0.3397, 0.4448, 0.4929], ["O", 0.2475, 0.8642, 0.8734], ["Al", 0.3537, 0.2182, 0.8028], ["O", 0.1384, 0.4281, 0.787], ["Al", 0.4076, 0.1478, 0.5458], ["Al", 0.3115, 0.5112, 0.5406], ["O", 0.7409, 0.2552, 0.5247], ["O", 0.9038, 0.0057, 0.6052], ["O", 0.2151, 0.7091, 0.9218], ["Al", 0.5116, 0.6604, 0.6781], ["Al", 0.9485, 0.1815, 0.7122], ["O", 0.5976, 0.4585, 0.5272], ["O", 0.2597, 0.1996, 0.526], ["O", 0.8337, 0.2396, 0.876], ["Al", 0.0762, 0.6179, 0.5522], ["O", 0.6174, 0.6923, 0.7149], ["Al", 0.4712, 0.7386, 0.5312], ["O", 0.0274, 0.7056, 0.6678], ["O", 0.6492, 0.8227, 0.7892], ["O", 0.3709, 0.6357, 0.5307], ["Al", 0.9823, 0.9469, 0.9445], ["O", 0.9772, 0.4843, 0.7035], ["Al", 0.3382, 0.3404, 0.6094], ["O", 0.1937, 0.3318, 0.8742], ["Al", 0.0862, 0.3831, 0.692], ["Al", 0.351, 0.9288, 0.5365], ["Al", 0.6968, 0.7162, 0.7589], ["O", 0.4644, 0.7217, 0.7769], ["O", 0.4666, 0.2616, 0.5178], ["O", 0.5564, 0.0854, 0.56], ["Al", 0.502, 0.9078, 0.6847], ["O", 0.4747, 0.001, 0.6421], ["O", 0.7329, 0.5282, 0.585], ["Al", 0.4161, 0.6382, 0.8181], ["O", 0.9488, 0.5284, 0.8099], ["O", 0.4192, 0.3918, 0.9811], ["O", 0.4876, 0.2449, 0.8344], ["Al", 0.1941, 0.0106, 0.596], ["O", 0.0183, 0.3038, 0.7327], ["O", 0.1026, 0.7406, 0.8221], ["Al", 0.9832, 0.0066, 0.65], ["O", 0.2145, 0.0288, 0.937], ["O", 0.7342, 0.9079, 0.8716], ["O", 0.5754, 0.8434, 0.9282], ["O", 0.1803, 0.5156, 0.5642], ["Al", 0.5302, 0.3804, 0.9408], ["O", 0.6443, 0.1104, 0.4782], ["O", 0.8375, 0.2787, 0.6915], ["Al", 0.1205, 0.5935, 0.9275], ["Al", 0.092, 0.8376, 0.5395], ["Al", 0.1377, 0.2167, 0.6454], ["Al", 0.5242, 0.9728, 0.5913], ["Al", 0.9997, 0.6375, 0.8407], ["Al", 0.3342, 0.9283, 0.7436], ["Al", 0.2831, 0.9622, 0.8339], ["O", 0.5302, 0.7882, 0.6515], ["Al", 0.6493, 0.5919, 0.542], ["O", 0.3844, 0.8271, 0.4976], ["Al", 0.7172, 0.023, 0.7221], ["O", 0.4624, 0.8627, 0.5645], ["O", 0.3537, 0.3921, 0.6581], ["O", 0.8103, 0.7582, 0.725], ["O", 0.2049, 0.2066, 0.7965], ["O", 0.3311, 0.414, 0.7327], ["Al", 0.9217, 0.5083, 0.9495], ["O", 0.5745, 0.6605, 0.4951], ["O", 0.6376, 0.3102, 0.9019], ["Al", 0.1147, 0.1318, 0.9307]]}, "structure_after_r2scan": {"lattice_angstrom": [[12.219, 0.0, 0.0], [0.0, 12.219, 0.0], [0.0, 0.0, 32.74]], "sites_fractional": [["In", 0.9937, 0.0174, 0.4665], ["In", 0.3244, 0.269, 0.4751], ["In", 0.987, 0.4787, 0.4579], ["In", 0.2565, 0.7301, 0.4684], ["In", 0.5083, 0.0142, 0.4583], ["In", 0.7424, 0.2483, 0.4571], ["In", 0.4845, 0.5116, 0.4715], ["In", 0.7326, 0.7, 0.4668], ["As", 0.1415, 0.3598, 0.4248], ["As", 0.3789, 0.1364, 0.4149], ["As", 0.1313, 0.8804, 0.426], ["As", 0.3684, 0.6184, 0.4159], ["As", 0.6148, 0.3881, 0.4212], ["As", 0.8712, 0.1207, 0.4139], ["As", 0.6275, 0.8607, 0.4238], ["As", 0.8769, 0.623, 0.4155], ["In", 0.0071, 0.2537, 0.3748], ["In", 0.2479, 0.0014, 0.374], ["In", 0.0071, 0.7601, 0.3743], ["In", 0.241, 0.4895, 0.3733], ["In", 0.5062, 0.2581, 0.3712], ["In", 0.7433, 0.989, 0.3735], ["In", 0.4982, 0.7484, 0.3739], ["In", 0.7465, 0.4979, 0.3719], ["As", 0.125, 0.125, 0.3266], ["As", 0.375, 0.375, 0.3266], ["As", 0.125, 0.625, 0.3266], ["As", 0.375, 0.875, 0.3266], ["As", 0.625, 0.125, 0.3266], ["As", 0.875, 0.375, 0.3266], ["As", 0.625, 0.625, 0.3266], ["As", 0.875, 0.875, 0.3266], ["In", 0.0, 0.0, 0.2799], ["In", 0.25, 0.25, 0.2799], ["In", 0.0, 0.5, 0.2799], ["In", 0.25, 0.75, 0.2799], ["In", 0.5, 0.0, 0.2799], ["In", 0.75, 0.25, 0.2799], ["In", 0.5, 0.5, 0.2799], ["In", 0.75, 0.75, 0.2799], ["As", 0.125, 0.375, 0.2333], ["As", 0.375, 0.125, 0.2333], ["As", 0.125, 0.875, 0.2333], ["As", 0.375, 0.625, 0.2333], ["As", 0.625, 0.375, 0.2333], ["As", 0.875, 0.125, 0.2333], ["As", 0.625, 0.875, 0.2333], ["As", 0.875, 0.625, 0.2333], ["In", 0.0, 0.25, 0.1866], ["In", 0.25, 0.0, 0.1866], ["In", 0.0, 0.75, 0.1866], ["In", 0.25, 0.5, 0.1866], ["In", 0.5, 0.25, 0.1866], ["In", 0.75, 0.0, 0.1866], ["In", 0.5, 0.75, 0.1866], ["In", 0.75, 0.5, 0.1866], ["As", 0.125, 0.125, 0.14], ["As", 0.375, 0.375, 0.14], ["As", 0.125, 0.625, 0.14], ["As", 0.375, 0.875, 0.14], ["As", 0.625, 0.125, 0.14], ["As", 0.875, 0.375, 0.14], ["As", 0.625, 0.625, 0.14], ["As", 0.875, 0.875, 0.14], ["In", 0.0014, 0.9996, 0.0931], ["In", 0.2457, 0.2509, 0.0942], ["In", 0.0025, 0.5016, 0.093], ["In", 0.2503, 0.749, 0.0924], ["In", 0.5051, 0.9925, 0.0918], ["In", 0.7585, 0.2413, 0.0953], ["In", 0.4969, 0.5073, 0.0939], ["In", 0.7437, 0.7538, 0.0927], ["As", 0.1321, 0.3766, 0.0444], ["As", 0.3578, 0.1078, 0.0485], ["As", 0.1166, 0.8667, 0.0473], ["As", 0.3838, 0.635, 0.0414], ["As", 0.624, 0.3674, 0.0555], ["As", 0.8807, 0.1273, 0.0437], ["As", 0.6161, 0.8665, 0.0379], ["As", 0.872, 0.6277, 0.051], ["In", 0.9991, 0.2599, 0.9955], ["In", 0.2456, 0.9794, 0.998], ["In", 0.9846, 0.7479, 0.9963], ["In", 0.292, 0.4722, 0.0024], ["In", 0.4796, 0.2528, 0.0164], ["In", 0.7703, 0.9822, 0.0003], ["In", 0.47, 0.766, 0.981], ["In", 0.7537, 0.4801, 0.0095], ["O", 0.0921, 0.0898, 0.5756], ["O", 0.775, 0.479, 0.6734], ["O", 0.2072, 0.2822, 0.5993], ["O", 0.0439, 0.669, 0.7422], ["Al", 0.8583, 0.4041, 0.7033], ["O", 0.4068, 0.8136, 0.7082], ["Al", 0.6468, 0.5451, 0.836], ["Al", 0.6286, 0.7599, 0.608], ["Al", 0.3278, 0.4837, 0.6884], ["O", 0.8491, 0.0575, 0.6907], ["O", 0.5445, 0.2237, 0.9595], ["O", 0.3306, 0.6093, 0.8588], ["O", 0.0702, 0.1255, 0.8775], ["Al", 0.5127, 0.085, 0.8422], ["O", 0.7821, 0.6134, 0.5204], ["Al", 0.7676, 0.3408, 0.8794], ["Al", 0.5485, 0.7133, 0.896], ["Al", 0.6512, 0.9451, 0.9074], ["Al", 0.0493, 0.9987, 0.8524], ["O", 0.0218, 0.6122, 0.9613], ["O", 0.3938, 0.6067, 0.6972], ["O", 0.6277, 0.4657, 0.955], ["O", 0.7899, 0.0364, 0.5456], ["O", 0.8586, 0.3796, 0.5518], ["Al", 0.1143, 0.7724, 0.7696], ["O", 0.3683, 0.0745, 0.834], ["Al", 0.8742, 0.828, 0.8618], ["Al", 0.5116, 0.3449, 0.5531], ["O", 0.0138, 0.2885, 0.817], ["O", 0.6523, 0.6105, 0.8846], ["O", 0.9892, 0.5271, 0.5893], ["O", 0.6487, 0.1271, 0.7074], ["Al", 0.7051, 0.5416, 0.6354], ["O", 0.6636, 0.8987, 0.5983], ["Al", 0.6293, 0.1602, 0.9244], ["O", 0.2508, 0.0179, 0.7397], ["O", 0.4236, 0.173, 0.6761], ["O", 0.7052, 0.0429, 0.944], ["Al", 0.0018, 0.3844, 0.7744], ["Al", 0.7183, 0.3595, 0.5588], ["O", 0.0116, 0.8682, 0.751], ["Al", 0.2096, 0.6998, 0.8635], ["O", 0.6125, 0.3173, 0.5882], ["Al", 0.8194, 0.4831, 0.7979], ["Al", 0.3605, 0.697, 0.74], ["O", 0.3826, 0.8898, 0.7959], ["O", 0.3931, 0.4134, 0.5721], ["O", 0.0579, 0.3401, 0.6406], ["Al", 0.1604, 0.3645, 0.9184], ["Al", 0.9291, 0.2843, 0.5204], ["O", 0.3197, 0.5848, 0.7782], ["Al", 0.4609, 0.3711, 0.8442], ["O", 0.8688, 0.8692, 0.811], ["Al", 0.7202, 0.5392, 0.9249], ["O", 0.4142, 0.2053, 0.5952], ["O", 0.8521, 0.3963, 0.7584], ["O", 0.0412, 0.7407, 0.5802], ["O", 0.8077, 0.5915, 0.9614], ["O", 0.9012, 0.6906, 0.8631], ["O", 0.7226, 0.5918, 0.7923], ["Al", 0.7532, 0.1687, 0.6704], ["Al", 0.9493, 0.0389, 0.5542], ["O", 0.7798, 0.0002, 0.7669], ["Al", 0.6753, 0.1127, 0.5276], ["O", 0.1397, 0.7065, 0.5147], ["Al", 0.1509, 0.2103, 0.5552], ["Al", 0.5176, 0.8314, 0.8027], ["O", 0.9965, 0.9243, 0.5233], ["O", 0.0465, 0.4444, 0.9248], ["O", 0.5041, 0.7388, 0.8467], ["O", 0.2488, 0.4882, 0.9348], ["O", 0.5667, 0.5501, 0.6432], ["O", 0.0125, 0.0806, 0.7499], ["O", 0.1542, 0.9808, 0.8152], ["Al", 0.0714, 0.5867, 0.6998], ["O", 0.8976, 0.3369, 0.4718], ["O", 0.3426, 0.3551, 0.8129], ["Al", 0.1518, 0.0764, 0.7687], ["O", 0.0327, 0.1241, 0.6653], ["Al", 0.2855, 0.4479, 0.7763], ["Al", 0.961, 0.7732, 0.7126], ["O", 0.0948, 0.8511, 0.954], ["O", 0.0038, 0.075, 0.9552], ["O", 0.4192, 0.2029, 0.7503], ["O", 0.2113, 0.8976, 0.5547], ["O", 0.9296, 0.8579, 0.6676], ["Al", 0.9567, 0.1868, 0.8476], ["Al", 0.3666, 0.5454, 0.9066], ["O", 0.7392, 0.6968, 0.6357], ["Al", 0.7273, 0.7611, 0.6838], ["Al", 0.7612, 0.0077, 0.5972], ["O", 0.1378, 0.2512, 0.9513], ["Al", 0.0278, 0.7928, 0.6306], ["O", 0.3974, 0.0255, 0.5056], ["O", 0.7312, 0.4259, 0.836], ["O", 0.5855, 0.6826, 0.5672], ["O", 0.205, 0.2637, 0.69], ["O", 0.8795, 0.8759, 0.9702], ["Al", 0.3863, 0.0965, 0.6312], ["Al", 0.8764, 0.5245, 0.5525], ["O", 0.353, 0.019, 0.5801], ["Al", 0.7257, 0.9207, 0.8108], ["O", 0.1844, 0.5009, 0.6902], ["O", 0.4476, 0.4191, 0.8961], ["O", 0.055, 0.3158, 0.5479], ["O", 0.722, 0.1214, 0.6237], ["O", 0.9864, 0.5484, 0.5153], ["Al", 0.0786, 0.4075, 0.5916], ["Al", 0.3458, 0.2716, 0.7039], ["O", 0.5825, 0.9744, 0.8174], ["O", 0.4812, 0.9853, 0.7257], ["O", 0.0979, 0.9192, 0.6293], ["O", 0.9777, 0.9121, 0.8868], ["O", 0.3338, 0.8569, 0.9658], ["Al", 0.2258, 0.8476, 0.9279], ["O", 0.4562, 0.6444, 0.9292], ["O", 0.9633, 0.142, 0.5147], ["O", 0.5692, 0.0623, 0.8905], ["Al", 0.1602, 0.306, 0.8223], ["O", 0.8242, 0.4503, 0.9069], ["O", 0.1118, 0.5861, 0.8716], ["O", 0.5128, 0.5036, 0.8248], ["O", 0.8943, 0.3935, 0.9856], ["Al", 0.9269, 0.9748, 0.7767], ["O", 0.2449, 0.7852, 0.7496], ["O", 0.9466, 0.0589, 0.8224], ["O", 0.2405, 0.0892, 0.637], ["O", 0.6693, 0.894, 0.6923], ["Al", 0.5026, 0.1224, 0.7169], ["O", 0.3346, 0.4336, 0.4919], ["O", 0.2551, 0.8524, 0.8715], ["Al", 0.3628, 0.2032, 0.8006], ["O", 0.148, 0.415, 0.784], ["Al", 0.4101, 0.1328, 0.5446], ["Al", 0.3132, 0.4976, 0.5407], ["O", 0.7334, 0.2456, 0.5229], ["O", 0.9048, 0.9942, 0.6046], ["O", 0.215, 0.6995, 0.9197], ["Al", 0.5216, 0.6464, 0.6763], ["Al", 0.9604, 0.1706, 0.7102], ["O", 0.594, 0.4488, 0.5255], ["O", 0.2633, 0.1859, 0.5254], ["O", 0.8429, 0.2263, 0.8724], ["Al", 0.0778, 0.6066, 0.5524], ["O", 0.6291, 0.6781, 0.7122], ["Al", 0.4745, 0.7258, 0.5306], ["O", 0.041, 0.6939, 0.6679], ["O", 0.6589, 0.8084, 0.7868], ["O", 0.3831, 0.6156, 0.5305], ["Al", 0.9854, 0.9377, 0.9418], ["O", 0.9883, 0.4726, 0.7039], ["Al", 0.3449, 0.3238, 0.6089], ["O", 0.1991, 0.3207, 0.872], ["Al", 0.0983, 0.3711, 0.6917], ["Al", 0.3519, 0.9148, 0.5365], ["Al", 0.7044, 0.6994, 0.7574], ["O", 0.4744, 0.7073, 0.7747], ["O", 0.4684, 0.2479, 0.5163], ["O", 0.5601, 0.0694, 0.5568], ["Al", 0.5119, 0.8917, 0.6825], ["O", 0.4826, 0.9857, 0.6404], ["O", 0.7367, 0.5121, 0.5827], ["Al", 0.4237, 0.6255, 0.8162], ["O", 0.9562, 0.5142, 0.8078], ["O", 0.4203, 0.3812, 0.9791], ["O", 0.4964, 0.231, 0.832], ["Al", 0.1937, 0.9958, 0.5975], ["O", 0.0272, 0.2914, 0.7308], ["O", 0.1109, 0.7288, 0.8208], ["Al", 0.9718, 0.9951, 0.6527], ["O", 0.218, 0.0171, 0.9348], ["O", 0.7411, 0.8948, 0.8693], ["O", 0.5806, 0.8283, 0.9261], ["O", 0.1833, 0.5059, 0.5654], ["Al", 0.5318, 0.3656, 0.9394], ["O", 0.6483, 0.0987, 0.4752], ["O", 0.8465, 0.2625, 0.6907], ["Al", 0.1234, 0.5815, 0.9252], ["Al", 0.0935, 0.8259, 0.5401], ["Al", 0.1467, 0.2019, 0.6452], ["Al", 0.5276, 0.9587, 0.5892], ["Al", 0.0075, 0.6241, 0.8383], ["Al", 0.3447, 0.9139, 0.7417], ["Al", 0.292, 0.9481, 0.8317], ["O", 0.5352, 0.7728, 0.6488], ["Al", 0.6517, 0.5785, 0.5405], ["O", 0.38, 0.8106, 0.4982], ["Al", 0.7296, 0.0058, 0.7176], ["O", 0.4661, 0.8486, 0.563], ["O", 0.364, 0.3771, 0.6569], ["O", 0.8212, 0.7376, 0.7248], ["O", 0.2141, 0.1929, 0.7937], ["O", 0.344, 0.3992, 0.7316], ["Al", 0.9248, 0.4966, 0.9475], ["O", 0.5778, 0.6532, 0.4935], ["O", 0.6438, 0.2924, 0.9011], ["Al", 0.1197, 0.1217, 0.9285]]}, "definitions": "The barrier for holes is the channel's valence edge less the insulator's, and that for electrons is the insulator's conduction edge less the channel's. By our own rule, the glass's valence edge passes over one filled level for every 20 anions, which in oxides usually puts it 0.2 to 0.7 eV under the highest, and with nitrogen can put it further. Its conduction edge passes over up to as many empty levels that are spread over fewer than ten atoms.", "run_times": ["r²SCAN and HSE06 on the channel's crystal in our DFT code (8 atoms): 52 s on 16 vCPUs (AMD EPYC).", "melt, quench and vibrations of the glass with PET-MAD, 6 runs (125 atoms): 1,840 to 2,189 s each on 4 vCPUs (Intel Xeon).", "r²SCAN relaxation of the glass in our DFT code, 6 runs (125 atoms): 111 to 282 s each on 16 vCPUs (AMD EPYC, Intel Xeon).", "levels of the glass in our DFT code, once with HSE06 and twice with dielectric-dependent PBE0, 6 runs (125 atoms): 141 to 354 s each on 16 vCPUs (AMD EPYC, Intel Xeon).", "melt and quench of the insulator on the channel with PET-MAD, 10 runs (285 atoms): 770 to 1,747 s each on 16 vCPUs (AMD EPYC, Intel Xeon).", "r²SCAN relaxation of the stack in our DFT code, 10 runs (285 atoms): 229 to 521 s each on 16 vCPUs (AMD EPYC, Intel Xeon)."]}